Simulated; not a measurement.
{"formula": "YTiO3", "space_group": "Pnma", "property": "vacancy", "of": {"defect": "Y vacancy", "charge": 0}, "method": {"name": "r²SCAN+U (U = 1.4 eV on Ti) supercell, relaxed in a fixed cell", "program": "dft"}, "notes": ["It is in a ferromagnetic supercell of 80 atoms that repeats every 10.7 Å.", "In the compound the chemical potential of Y is at most its element's, and wherever it is lower, the vacancy costs less by as much.", "Only the neutral defect was calculated, though in a crystal with a gap a charged one may cost less.", "The remaining notes are on the crystal's structure and ground state.", "r²SCAN+U can choose the wrong magnetic order, or give one to a crystal that really has none.", "A U can give moments to a compound with one d electron that really has none, as it does the metal SrVO₃, and VO₂, whose ions really pair."], "caution": "The crystal's structure or ground state is in some doubt; see the notes after the results.", "structure": {"cell": {"a": 5.725, "b": 7.613, "c": 5.332}, "sites": [["Y", "4c", 0.0749, 0.25, 0.4769], ["Ti", "4a", 0, 0, 0], ["O", "4c", 0.4553, 0.25, 0.625], ["O", "8d", 0.1894, 0.5585, 0.6903]], "relaxed_in": "r²SCAN+U (U = 1.4 eV on Ti)", "starting_structure": "a measured one from the Crystallography Open Database"}, "values": {"formation_energy_with_its_atom_put_in_its_element_eV": 4.21, "element_as": "hcp Y (space group P6_3/mmc, ferromagnetic in r²SCAN, unlike the real metal; the moments lower that metal by about 40 meV per Y atom)", "change_of_net_moment_muB": -3.0}, "ground_state": {"method": "r²SCAN+U", "program": "dft", "energy_above_hull_meV_per_atom": 0, "magnetic_order": "ferromagnetic"}, "notes_on_the_results": {"notes": ["Relaxing moves the nearest atoms: 6 O by 0.03 to 0.23 Å outwards.", "The crystal's gap in r²SCAN+U is 1.20 eV, and the vacancy leaves no level deep in it, and no free electrons or holes. Its empty levels lie down to about 0.3 eV under the conduction band.", "If Y's charge in the crystal is +3, as was assumed, its vacancy leaves three holes. A U can hold them on single atoms, so relaxations were started with them on chosen atoms, and with none chosen. In the lowest, they go mainly to 2 Ti at 3.2 Å and 1 Ti at 3.4 Å from the empty site. The moment within those atoms' spheres is 0.1 μB, against 0.7 in the crystal. Every start ended in that state. No start put a lone hole on a single anion. Other placements may be lower.", "A learned potential (PET-OMat) gave DFT its first guess, and found no other low minimum by pushing the atoms around this vacancy. Two further starting structures for DFT had a new bond between two of the vacancy's anions. One of those gave the lowest form, though those anions moved apart again. Also relaxed: the same site from its first guess, 0.05 eV higher (its largest move is O's 0.32 Å); the same site from a starting structure with bonded anions, 0.12 eV higher (its largest move is O's 0.23 Å).", "The remaining notes are on the crystal's structure and ground state.", "Only estimates put some other structures of this formula higher, so one may still be lower. They rest partly on a stored DFT result in the DFT code's r²SCAN+U+rVV10, shifted by a fit to the scale of the DFT code's r²SCAN+U, and partly on a structure that a learned potential relaxed, and DFT didn't."]}, "run_times": {"this_property": ["The learned potential PET-OMat, relaxations of a supercell with a vacancy (79 atoms, 1 defect position): 54 s on 16 vCPUs (AMD EPYC).", "r²SCAN+U relaxation in a fixed cell, 10 runs (8 k-points, spin-polarised): from 2.0 min (80 atoms, 5 steps) to 6.2 min (79 atoms, 15 steps) on 16 vCPUs (AMD EPYC), summing to 43 min.", "r²SCAN+U single point, 2 runs (20 atoms, spin-polarised): 20 s (32 k-points) and 27 s (64 k-points) on 4 vCPUs (AMD EPYC).", "r²SCAN+U single point, 6 runs (79 atoms, 16 k-points, spin-polarised): 58 s to 1.7 min each on 16 vCPUs (AMD EPYC), summing to 8.8 min.", "Together these used 14 vCPU-hours.", "Its runs, timed or not, include those on the perfect crystal, but not any shared ones behind its element's energy."]}}